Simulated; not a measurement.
{"formula": "KSi2P3", "space_group": "C2/c", "property": "surface energy and band edges", "of": {"face": "(1 1 0)", "termination": "2 P, with 2 Si at 0.23 Å beneath it as cut"}, "method": {"name": "r²SCAN on a slab, with HSE06 for the band edges that are marked so", "program": "dft", "known_error": "In our tests on ten faces, ionisation energies were on average 0.4 eV off in HSE06 and 0.8 in r²SCAN, and up to 1.1 and 1.7 too low (MgO), and seven faces' affinities 0.3 and 0.4 eV off on average, and up to 0.9 and 1.2; the surface energy is untested."}, "notes": ["The band edges are the crystal's own, and leave out the face's states in the gap.", "The cut breaks 11.9 K–P (3.29 to 3.60 Å) and 4.0 Si–P (2.23 to 2.27 Å) bonds per nm², for the two new faces together.", "The slab is bare and stoichiometric. A learned potential (PET-OMat) chose its cut and starting positions, from which r²SCAN relaxed it, with its middle held. A reconstruction may have been missed.", "The remaining notes are on the crystal's structure and ground state.", "The gap in r²SCAN is typically 20 to 30% too narrow, by our tests."], "caution": "Some of these results are doubtful; see the notes after them.", "structure": {"cell": {"a": 10.17, "b": 10.169, "c": 21.15, "beta": 96.91}, "sites": [["K", "8f", 0.0791, 0.1877, 0.0678], ["K", "8f", 0.1703, 0.4371, 0.432], ["Si", "4e", 0, 0.0605, 0.25], ["Si", "4e", 0, 0.5643, 0.25], ["Si", "8f", 0.0311, 0.1876, 0.874], ["Si", "8f", 0.2191, 0.4376, 0.6265], ["Si", "8f", 0.2481, 0.1876, 0.75], ["P", "8f", 0.0786, 0.3129, 0.5637], ["P", "8f", 0.1019, 0.4306, 0.185], ["P", "8f", 0.1155, 0.0554, 0.6838], ["P", "8f", 0.1345, 0.1942, 0.3151], ["P", "8f", 0.1487, 0.3197, 0.8162], ["P", "8f", 0.1719, 0.0624, 0.9364]], "relaxed_in": "r²SCAN", "starting_structure": "a measured one from the Crystallography Open Database", "slab": {"atoms": 144, "thickness_A": 21.5, "surface_cell": {"a": 7.19, "b": 21.15, "gamma": 94.9}}}, "values": {"surface_energy_J_per_m2": 0.66, "ionisation_energy_eV": 4.83, "electron_affinity_eV": 3.6, "ionisation_energy_hse06_eV": 5.11, "electron_affinity_hse06_eV": 3.43, "gap_at_face_eV": 0.14, "filled_surface_states_above_valence_top_eV": 1.09, "tensile_surface_stress_averaged_over_directions_N_per_m": 0.7, "outer_atoms_move_out_from_slab_middle_A": {"P": {"least": 0.16, "greatest": 0.33}}}, "ground_state": {"method": "r²SCAN", "program": "dft", "energy_above_hull_meV_per_atom": 0, "magnetic_order": "none"}, "notes_on_the_results": {"notes": ["Relaxing forms new Si–P bonds of 2.44 Å in place of severed ones.", "It moves P atoms by up to 1.9 Å, so the values are of a face that has rearranged, and may no longer end as it was cut."]}, "run_times": {"this_property": ["The learned potential PET-OMat, first guess at the structure, which DFT may not use (48 atoms): 9 s on 4 vCPUs (AMD EPYC).", "The learned potential PET-OMat, screening and relaxations of candidate slabs, 4 runs: from 3.0 min (at most 128 atoms, 1 face) to 9.4 min (at most 200 atoms, 6 faces) on 16 vCPUs (AMD EPYC), summing to 22 min.", "r²SCAN relaxation in a fixed cell, 9 runs (cell with vacuum): from 44 s (48 atoms, 9 k-points, 4 steps) to 7.9 min (144 atoms, 12 k-points, 12 steps) on 16 vCPUs, summing to 26 min.", "r²SCAN single point, 16 runs: from 14 s (48 atoms, 18 k-points) to 5.6 min (144 atoms, 24 k-points, cell with vacuum) on 16 vCPUs (Intel Xeon), summing to 25 min.", "r²SCAN single point with band energies, 6 runs: from 9 s (48 atoms, 9 k-points, bands at 1 k-point) to 11 min (144 atoms, 24 k-points, bands at 11 k-points, cell with vacuum) on 16 vCPUs (Intel Xeon), summing to 23 min.", "HSE06 single point with band energies (48 atoms, 9 k-points, bands at 1 k-point): 41 s on 32 vCPUs (Intel Xeon).", "HSE06 single point, 4 runs (cell with vacuum): from 58 s (48 atoms, 4 k-points) to 5.8 min (96 atoms, 3 k-points) on 16 vCPUs (Intel Xeon), summing to 17 min.", "Together these used 31 vCPU-hours.", "These runs were for 4 cuts of its faces together."]}}